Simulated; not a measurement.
{"fragment": "CH3NC(CH2)NCH2", "formula": "C4H7N2", "face": "NiSi₂(111)", "about": "Part of a network of reactions for the thermal atomic layer deposition of NiSi2 on itself. The slab was cut from the crystal at rev-vdW-DF2's lattice (a = 5.437 Å), and is 10.9 Å thick, with its lowest 50% of atoms held and Si outermost. In rev-vdW-DF2 it had the lowest surface energy of 18 endings of 9 low-index faces that aren't polar, each in its smallest cell, at chemical potentials midway between those of the film's equilibria with its two neighbouring solids. In rev-vdW-DF2's tests of this slab with Cl, CO and an adatom, a finer k-mesh than the energies' moved an energy of adsorption by up to 0.02 eV (2.5%), a wider cell (where the site was the same) by 0.009 eV (1.1%), and more held layers by 0.01 eV (1.2%), where the percentages are of those energies' mean size.", "method": "Plane-wave PAW DFT. rev-vdW-DF2 made the structures and vibrations, from starts that learned potentials proposed, and r²SCAN+rVV10, optB88-vdW and RPBE are single points on those structures. optB88-vdW is close kin to rev-vdW-DF2, so their agreement shows little, and RPBE has no dispersion, so it binds large fragments too weakly. A star marks what is adsorbed. Each fragment is alone in its cell on a clean face, where a film that grows is crowded and rough. Energies are electronic, with no zero-point energy unless they say so. The slab is Ni36Si72, with its lowest 54 atoms held, in a cell of 1.15 nm² by 27.5 Å, with a dipole correction. Its k-mesh is 2×2 shifted for structures and 3×3 shifted for energies, which are extrapolated from a Gaussian smearing of 0.2 eV. Each energy had a search for lower electronic states. rev-vdW-DF2's also tested for a magnet, and the other methods have spin only where it found one. Free molecules and solids were relaxed in rev-vdW-DF2 too, in cells and meshes of their own, and each method has one cutoff for them and the slab. Atoms count as bonded within 1.22 times the sum of their covalent radii plus 0.1 Å, and hollows of different stacking aren't told apart. Wavenumbers are with the slab held still, so by the reduced mass the stretch of a bond to one of its atoms is too low, by up to about half where that atom is much the lighter.", "search": "The learned potential PET-MAD relaxed 112 starts, which were made by docking it at random sites. It then tried 96 changes to the lowest. Another learned potential relaxed 144 more starts. DFT relaxed 5 of the proposed structures.", "known_errors": ["Against 9 binding energies of H, O and small molecules on Ru, Rh and Ir, derived from measurements, the mean absolute error was 0.33 eV (29% of the mean size) in rev-vdW-DF2, 0.49 (43%) in r²SCAN+rVV10, 0.33 (29%) in optB88-vdW and 0.29 (25%) in RPBE. In rev-vdW-DF2, all of them were too strong. RPBE's error is mostly that of NH₃ and two alkanes, which it binds too weakly or not at all. In rev-vdW-DF2, 7 differences between them of over 0.2 eV (0.61 on average) were 25% off, and 100% had the right sign. So rev-vdW-DF2 missed our pass mark (0.2 eV and 25%, with differences under 50% off and 85% right in sign). Trends between faces are barely tested. No measured case had a halogen, a precursor or a large ligand, or was on Mo or a compound.", "A random 75 early fragments were searched again, about three times as hard and from another seed. In rev-vdW-DF2 that found a state over 0.1 eV lower (3% of a mean formation energy) in 6 of them, by at most 0.8 eV. The larger ones among them had had about 50 to 65 starts on PET-MAD, where later ones have 112."], "first_starts_that_became_something_else_on_PET-MAD": {"cyclo[C(NCH3)CH2N(CH2)]*": 2, "cyclo[C(CH2)(NCH3)CH2N]*": 1}, "formation_energy_eV": {"reaction": "4 CH4(g) + 2 NH3(g) → CH3NC(CH2)NCH2* + 7.5 H2(g)", "rev-vdW-DF2": 4.16, "r²SCAN+rVV10": 4.63, "optB88-vdW": 4.0, "RPBE": 6.14, "range": "2.14 eV, 45% of their mean size (0.63 eV without RPBE)", "signs": "agree"}, "in_rev-vdW-DF2": {"bonded": "C to 1 Si (×2); N to 1 Si", "bonds_to_the_slab_Å": {"C1–Si(s)": [1.95], "C6–Si(s)": [1.97], "N9–Si(s)": [1.77]}, "own_bonds_Å": {"C1–N4": 1.42, "N4–C5": 1.29, "C5–C6": 1.51, "C5–N9": 1.42, "N9–C10": 1.45}, "bader_charge_e": -1.86, "bader_charges_e": {"C1": -0.21, "N4": -1.12, "C5": 0.96, "C6": -0.58, "N9": -1.4, "C10": 0.34}, "work_function_eV": {"clean": 4.74, "with_it": 4.34}, "largest_move_of_a_slab_atom_Å": 0.17, "poses_and_their_eV_above_it_on_the_structures_mesh": [["C to 1 Si (×2); N to 1 Si", 0.0], ["C to 1 Si; N to 1 Ni and 1 Si; N to 1 Si", 0.02], ["C to 1 Si (×2); N to 1 Si", 0.1], ["C to 1 Si (×2); N to 1 Si", 0.11]], "structure_Å": "C1 0.00 0.00 1.92; H2 0.44 -0.86 2.45; H3 -1.07 0.10 2.17; N4 0.83 1.14 2.07; C5 0.41 2.36 1.99; C6 -1.01 2.86 1.95; H7 -1.70 2.18 2.47; H8 -1.09 3.86 2.39; N9 1.45 3.30 1.72; C10 1.56 4.51 2.51; H11 1.49 4.26 3.58; H12 2.54 4.97 2.32; H13 0.79 5.27 2.27; Si(s) 0.17 -0.30 0.00; Si(s) -1.61 3.03 0.08; Si(s) 2.11 3.08 0.09"}, "run_times": ["a search for a fragment's poses with the learned potential PET-MAD (121 atoms): 884 s on 16 vCPUs (AMD EPYC).", "relaxations with a learned potential, and not DFT (121 atoms): 31 s on one shared H100.", "rev-vdW-DF2 relaxation of a slab, 6 runs (108 to 121 atoms): 33 to 307 s each on 16 vCPUs (AMD EPYC, Intel Xeon).", "rev-vdW-DF2 single point on a slab, with a search for lower electronic states, 4 runs (108 to 121 atoms): 26 to 948 s each on 16 vCPUs (AMD EPYC, Intel Xeon).", "r²SCAN+rVV10 single point on a slab, with a search for lower electronic states, 2 runs (108 to 121 atoms): 128 to 170 s each on 16 vCPUs (AMD EPYC).", "optB88-vdW single point on a slab, with a search for lower electronic states, 2 runs (108 to 121 atoms): 47 to 110 s each on 16 vCPUs (AMD EPYC, Intel Xeon).", "RPBE single point on a slab, with a search for lower electronic states, 2 runs (108 to 121 atoms): 45 to 99 s each on 16 vCPUs (AMD EPYC, Intel Xeon).", "rev-vdW-DF2 force constants of an adsorbate by finite differences in the DFT code, 3 runs (121 atoms): 289 to 2,255 s each on 16 vCPUs (AMD EPYC, Intel Xeon)."]}